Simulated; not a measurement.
{"formula": "Th6IrCl15", "space_group": "Im-3m", "property": "electric field gradients and quadrupole couplings", "method": {"name": "r²SCAN+rVV10", "program": "dft", "known_error": "In our tests on 74 crystals, 83 quadrupole couplings of various elements lay typically 10% from the measured ones, and within 25% four times in five, though small ones can be far off."}, "notes": ["The gradients are for atoms at rest. Vzz is the tensor's principal value of largest size. A coupling is the size of eQVzz/h, for the isotope's tabulated quadrupole moment Q (Stone, IAEA, INDC(NDS)-0833, 2021). A site's number counts its element's sites in the structure's order.", "Spin–orbit coupling is left out, which can move the gradients at and beside Th and Ir. In our tests it moved some heavy elements' by next to nothing, and Bi's in Bi₂Se₃ by over half.", "We haven't compared a gradient at Th with measurement, so the known error doesn't cover it."], "caution": "The crystal's structure or ground state is in some doubt; see the notes after the results.", "values": {"sites": {"Th": {"Vzz_1e21_V_per_m2": -19.7, "asymmetry": 0.0, "isotope": "229Th", "quadrupole_coupling_size_MHz": 1482, "highest_NQR_line_MHz": 444}, "Ir": {"Vzz_1e21_V_per_m2": 0.0}, "Cl1": {"Vzz_1e21_V_per_m2": 5.33, "asymmetry": 0.0, "Vzz_axis": "along ⟨100⟩ (towards a neighbouring Th)", "isotope": "35Cl", "quadrupole_coupling_size_MHz": 10.5, "highest_NQR_line_MHz": 5.26}, "Cl2": {"Vzz_1e21_V_per_m2": -2.54, "asymmetry": 0.72, "Vzz_axis": "along ⟨100⟩", "isotope": "35Cl", "quadrupole_coupling_size_MHz": 5.01, "highest_NQR_line_MHz": 2.72}}}, "structure": {"cell": {"a": 11.226}, "sites": [["Th", "12e", 0.2494, 0, 0], ["Ir", "2a", 0, 0, 0], ["Cl", "6b", 0, 0.5, 0.5], ["Cl", "24h", 0, 0.2496, 0.2496]], "relaxed_in": "r²SCAN+rVV10", "starting_structure": "a guess, made by putting other elements into another crystal's structure, and relaxing or resizing it with learned potentials"}, "ground_state": {"method": "r²SCAN+rVV10", "program": "dft", "energy_above_hull_meV_per_atom": 6, "magnetic_order": "none"}, "notes_on_the_results": {"notes": ["By Löwdin's projections, Cl1's p orbital along the axis of Vzz holds 1.71 electrons, and the two across it 1.86 each on average; Cl2's p orbital along the axis of Vzz holds 1.84 electrons, and the two across it 1.77 each on average. These counts move charge from anions to cations, so they compare only between sites with like neighbours, and to about 0.03 electron. In our tests an imbalance of under 0.2 electron followed the gradient poorly.", "The remaining notes are on the crystal's structure and ground state.", "In our tests on compounds of Rh, Ir, Pd, Pt or Au with oxygen or a halogen, so narrow a gap in r²SCAN+rVV10 was typically 45 to 65% narrower than HSE06's, which may itself be too wide."]}, "run_times": {"this_property": ["r²SCAN+rVV10 single point with electric field gradients (22 atoms, 4×4×4 k-mesh): 50 s on 4 vCPUs (Intel Xeon).", "r²SCAN+rVV10 single point (22 atoms, 4×4×4 k-mesh): 61 s on 4 vCPUs (Intel Xeon).", "Together these used 7.4 vCPU-minutes."]}}